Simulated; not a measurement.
{"formula": "Ca5Cu2Rh2O12", "space_group": "P1", "property": "band gap", "method": {"name": "HSE06, without phonons or spin–orbit coupling", "program": "dft", "known_error": "In our one test on a magnet of a 4d or 5d metal HSE06's gap was about 2 eV wider than the measured one, and in 44 magnetic insulators of 3d metals it missed by 0.7 eV on average."}, "notes": ["The least direct gap is taken within one spin.", "HSE06's band edges were sought on its k-mesh, at points where the ground state's bands lie at or near their edges, and where its own levels pointed to a narrower gap. So a place that symmetry doesn't fix is usually taken from those bands, and is only rough.", "An atomic sphere holds only a third to three quarters of a 4d or 5d ion's spin.", "Coordinates of k are in the reciprocal axes of the conventional cell.", "The remaining notes are on the crystal's structure and ground state.", "r²SCAN binds monovalent Cu in oxides too weakly against divalent Cu and the metal, by about 0.1 eV for each Cu atom in our test against measurement. So it makes Cu₂O unstable against CuO and Cu, though the real one is stable.", "Without a U, r²SCAN can turn an insulating oxide or halide with moments into a metal.", "r²SCAN can give a metal moments that are too large, or that the real one lacks, and can choose the wrong order."], "caution": "Some of these results are doubtful; see the notes after them.", "structure": {"cell": {"a": 6.328, "b": 6.463, "c": 6.501, "alpha": 93.01, "beta": 90.39, "gamma": 91.62}, "sites": [["Ca", "1a", 0, 0, 0], ["Ca", "1a", 0.1102, 0.8681, 0.5102], ["Ca", "1a", 0.4899, 0.2047, 0.8237], ["Ca", "1a", 0.6063, 0.7056, 0.6567], ["Ca", "1a", 0.864, 0.4727, 0.1423], ["Cu", "1a", 0.4859, 0.7628, 0.2113], ["Cu", "1a", 0.9949, 0.4079, 0.578], ["Rh", "1a", 0.2332, 0.5975, 0.8928], ["Rh", "1a", 0.7304, 0.0894, 0.3969], ["O", "1a", 0.0245, 0.2007, 0.3751], ["O", "1a", 0.1535, 0.3197, 0.9594], ["O", "1a", 0.1938, 0.7254, 0.1802], ["O", "1a", 0.2785, 0.4912, 0.6077], ["O", "1a", 0.3054, 0.8874, 0.8138], ["O", "1a", 0.4508, 0.9526, 0.4257], ["O", "1a", 0.5346, 0.5743, 0.9918], ["O", "1a", 0.6901, 0.1605, 0.1117], ["O", "1a", 0.7111, 0.3822, 0.5148], ["O", "1a", 0.7727, 0.7924, 0.2873], ["O", "1a", 0.8007, 0.0173, 0.6841], ["O", "1a", 0.9456, 0.6245, 0.7711]], "relaxed_in": "r²SCAN", "starting_structure": "a calculated one from the Materials Project"}, "values": {"band_gap_eV": 1.27, "gap_type": "between opposite spins", "valence_top_at": "zone-boundary point k = (0, 0.5, −0.5)", "conduction_bottom_at": "near k = (0, 0.33, −0.33)", "least_direct_gap_eV": 1.29, "least_direct_gap_at": "zone-boundary point k = (0, 0.5, −0.5)", "sizes_of_the_largest_moments_within_atomic_spheres_μB": {"Rh": 0.55, "O": 0.21}}, "ground_state": {"method": "r²SCAN", "program": "dft", "energy_above_hull_meV_per_atom": 97, "band_gap_eV": 0.0, "magnetic_order": "ferrimagnetic", "kind_of_order_is_decided_in_this_method": false}, "notes_on_the_results": {"notes": ["The valence top is in the spin of the negative moments, and the conduction bottom in the other.", "At their nearest, the two edges' k-points lie 0.22 Å⁻¹ apart.", "HSE06 can hold up moments and open a false gap in a compound of a 4d or 5d metal that is really a metal, as many ruthenates and molybdates are.", "The structure was relaxed as a metal's, since r²SCAN leaves it no gap.", "The remaining notes are on the crystal's structure and ground state.", "The magnetic order is undecided, since the lowest states are too close to rank with confidence.", "The ground state leaves out spin–orbit coupling, which is strong on Rh, and can change or remove the moments, and with them the order and any gap."]}, "run_times": {"this_property": ["HSE06 single point with band energies, 2 runs (21 atoms, 54 k-points, spin-polarised): 3.7 min (bands at 7 k-points) and 4.0 min (bands at 10 k-points) on 16 vCPUs (AMD EPYC)."]}}